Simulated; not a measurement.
{"formula": "Sc8GaC4", "space_group": "I4/m", "property": "plasma frequency and Fermi velocity", "method": {"name": "r²SCAN", "program": "The DFT code and BoltzTraP2 26.3.1", "known_error": "In our tests on 28 metals, its plasma frequencies missed the measured ones by 13% in the median and were mostly too high, most of all in the magnets Fe and FeSn, at 1.7 and 2.6 times the measured."}, "notes": ["BoltzTraP2 interpolated the bands from 143 irreducible k-points. The sums over the Fermi surface are at 300 K, without spin–orbit coupling. The plasma frequency is Drude's, unscreened. All electrons are taken to have one mean free path λ, which isn't calculated. Correlations that make electrons heavier are left out.", "These are the figures of the magnetic order that is given, and can change much with that order."], "caution": "The crystal's structure or ground state is in some doubt; see the notes after the results.", "structure": {"cell": {"a": 11.43, "c": 3.392}, "sites": [["Sc", "8h", 0.0442, 0.3411, 0], ["Sc", "8h", 0.3132, 0.3522, 0], ["Ga", "2a", 0, 0, 0], ["C", "8h", 0.1533, 0.6759, 0]], "relaxed_in": "r²SCAN", "starting_structure": "a calculated one from the Alexandria database"}, "values": {"plasma_frequency_eV": 2.01, "rms_fermi_velocity_1e5_m_per_s": 2.15, "resistivity_times_mean_free_path_1e-16_ohm_m2": 30.8, "lowest_plasma_frequency_eV": 1.27, "highest_plasma_frequency_eV": 2.99, "resistivity_times_mean_free_path_along_best_axis_1e-16_ohm_m2": 16.3, "resistivity_times_mean_free_path_along_worst_axis_1e-16_ohm_m2": 55.4, "spin_polarisation_of_current_percent": 4}, "ground_state": {"method": "r²SCAN", "program": "dft", "energy_above_hull_meV_per_atom": 110, "magnetic_order": "ferromagnetic"}, "notes_on_the_results": {"notes": ["The plasma frequency is 1.27 eV in the ab plane and 2.99 along c, with a root mean square of 2.01.", "The resistivity times λ is 55.4 × 10⁻¹⁶ Ω m² in the ab plane and 16.3 along c, with a harmonic mean of 30.8.", "The mean plasma frequency is 1.45 eV for the majority spin and 1.39 eV for the minority spin, which add in squares. In these sums the two spins have 0.45 and 0.12 states per eV and atom, with root-mean-square velocities of 1.74 and 3.31 × 10⁵ m/s. With one relaxation time, the current's spin polarisation is 4%, in favour of the majority spin.", "The remaining notes are on the crystal's structure and ground state.", "DFT often gives a metal weak moments that the real one lacks, so this one's may not be real."]}, "run_times": {"this_property": ["r²SCAN single point with band energies, 3 runs (13 atoms, 540 k-points, spin-polarised): from 38 s (bands at 53 k-points) to 63 s (bands at 320 k-points) on 16 vCPUs (Intel Xeon), summing to 2.5 min.", "BoltzTraP2, band interpolation and Boltzmann transport, 2 runs (13 atoms): 4 s (15 bands, 53 irreducible k-points) and 6 s (14 bands, 143 irreducible k-points) on 4 vCPUs (Intel Xeon).", "Together these used 41 vCPU-minutes."]}}